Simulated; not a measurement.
{"formula": "CuZn2InS4", "space_group": "I-42m", "property": "phonon spectrum", "method": {"name": "harmonic phonons by finite displacements in r²SCAN", "program": "The DFT code for the forces and phonopy 4.13 for the interpolation, with our own scripts for the force constants and sums", "known_error": "In our tests of r²SCAN on insulators without moments, the highest optical frequency at Γ, without any longitudinal shift, was typically 1.3% from the measured one (91 crystals) and the entropy at 298 K 1.2% (62), with nine in ten within about 6 and 4%, but one soft polar mode was 30% too low."}, "notes": ["The force constants are from frozen waves at 4 distinct wavevectors, on a superlattice that is at least 10 Å across.", "The LO–TO splitting is from Born charges and ε∞ found by perturbation theory with r²SCAN.", "The optical frequencies at Γ are without the shift of the longitudinal modes.", "The sums over the modes are given whether or not the crystal survives to each temperature, and leave out anharmonicity and thermal expansion.", "An instability between the calculated wavevectors could be missed, as could a weak one to a uniform strain.", "The Debye temperature is that of a Debye spectrum with the same mean frequency, and can lie far from the usual one, which rests on the sound waves.", "The dispersion's lines are in the reciprocal axes of the conventional cell, and run from Γ up to the wave that doubles the primitive cell. A point with * is interpolated, which is least sure for the lowest branches, and can make a real mode imaginary. At ζ = 0 the longitudinal modes have their shift for that direction.", "Wavevectors q are in the reciprocal axes of the conventional cell.", "The remaining notes are on the crystal's structure and ground state.", "r²SCAN puts Cu's and Ag's filled d levels too high, so such a compound's gap is typically 0.6 to 1.1 eV too narrow, and can close."], "values": {"has_imaginary_modes": false, "highest_frequency_cm-1": 352, "optical_frequencies_at_gamma_cm-1": [83, 83, 91, 100, 100, 101, 165, 165, 178, 257, 262, 262, 292, 294, 294, 294, 318, 318, 320, 325, 337], "highest_longitudinal_frequency_at_gamma_cm-1": 352, "frequencies_at_zone_boundary_cm-1": {"q = (1/2, 1/2, 0)": [58, 61, 63, 68, 71, 75, 96, 96, 144, 158, 160, 176, 266, 268, 273, 278, 279, 294, 296, 314, 324, 330, 331, 337], "q = (1/2, 0, 1/2)": [64, 70, 76, 77, 85, 86, 106, 107, 137, 138, 163, 163, 266, 271, 274, 283, 290, 296, 306, 307, 326, 328, 338, 339], "q = (0, 0, 1)": [65, 65, 76, 76, 78, 78, 82, 91, 118, 142, 176, 176, 274, 279, 279, 283, 283, 296, 314, 314, 314, 314, 333, 341]}, "dispersion_cm-1": {"(ζ, 0, 0)": {"ζ = 0": [0, 0, 0, 83, 83, 91, 100, 100, 101, 165, 165, 178, 257, 262, 284, 292, 294, 294, 307, 318, 320, 325, 334, 337], "ζ = 1/4*": [39, 47, 67, 83, 85, 87, 94, 98, 107, 162, 164, 174, 261, 267, 275, 291, 291, 293, 307, 317, 319, 330, 335, 338], "ζ = 1/2*": [64, 70, 72, 75, 87, 91, 105, 106, 128, 149, 156, 168, 268, 269, 275, 285, 289, 294, 302, 315, 323, 328, 338, 339], "ζ = 3/4*": [67, 70, 73, 80, 82, 86, 89, 97, 128, 145, 165, 172, 270, 274, 280, 282, 287, 295, 303, 314, 319, 327, 332, 340], "ζ = 1": [65, 65, 76, 76, 78, 78, 82, 91, 118, 142, 176, 176, 274, 279, 279, 283, 283, 296, 314, 314, 314, 314, 333, 341]}, "(ζ, ζ, 0)": {"ζ = 0": [0, 0, 0, 83, 83, 91, 100, 100, 101, 165, 165, 178, 257, 262, 284, 292, 294, 294, 307, 318, 320, 325, 334, 337], "ζ = 1/8*": [26, 34, 52, 83, 86, 91, 91, 97, 106, 161, 167, 176, 259, 263, 280, 291, 293, 294, 310, 313, 325, 326, 330, 341], "ζ = 1/4*": [46, 64, 77, 79, 83, 88, 90, 103, 107, 156, 168, 173, 265, 266, 273, 285, 290, 291, 307, 312, 323, 328, 335, 342], "ζ = 3/8*": [57, 67, 68, 72, 79, 84, 86, 98, 131, 156, 164, 175, 266, 268, 273, 280, 283, 291, 300, 312, 323, 330, 335, 337], "ζ = 1/2": [58, 61, 63, 68, 71, 75, 96, 96, 144, 158, 160, 176, 266, 268, 273, 278, 279, 294, 296, 314, 324, 330, 331, 337]}, "(0, 0, ζ)": {"ζ = 0": [0, 0, 0, 83, 83, 93, 100, 100, 101, 165, 165, 178, 262, 262, 292, 294, 294, 294, 296, 318, 318, 320, 325, 352], "ζ = 1/4*": [21, 21, 37, 83, 83, 91, 97, 97, 100, 167, 167, 175, 264, 264, 286, 293, 293, 294, 301, 317, 317, 319, 326, 351], "ζ = 1/2*": [40, 40, 72, 82, 82, 88, 89, 89, 97, 167, 171, 171, 269, 269, 280, 290, 290, 294, 308, 316, 316, 317, 328, 348], "ζ = 3/4*": [57, 57, 79, 79, 82, 82, 83, 93, 102, 153, 174, 174, 275, 275, 276, 287, 287, 295, 312, 315, 315, 315, 331, 343], "ζ = 1": [65, 65, 76, 76, 78, 78, 82, 91, 118, 142, 176, 176, 274, 279, 279, 283, 283, 296, 314, 314, 314, 314, 333, 341]}}, "density_of_states": {"bin_width_cm-1": 20, "percent_of_modes": [0, 1, 3, 13, 15, 4, 2, 5, 8, 0, 0, 0, 0, 13, 13, 8, 15, 1]}, "mean_frequency_cm-1": 202, "mean_frequency_by_element_cm-1": {"Cu": 114, "Zn": 146, "In": 128, "S": 271}, "debye_temperature_of_the_mean_frequency_K": 388, "widest_gap_cm-1": 79, "branch_groups": [{"branches": 12, "range_cm-1": [0, 178], "kinetic_energy_percent": {"Zn": 41, "Cu": 23, "In": 21, "S": 15}}, {"branches": 12, "range_cm-1": [257, 352], "kinetic_energy_percent": {"S": 85}}], "zero_point_energy_meV_per_atom": 37.6, "vibrational_free_energy_meV_per_atom": {"50 K": 37, "100 K": 33, "200 K": 16, "298 K": -11, "600 K": -137, "1000 K": -363}, "vibrational_entropy_J_per_K_mol_atoms": {"50 K": 3.7, "100 K": 10.5, "200 K": 22.4, "298 K": 31.1, "600 K": 47.6, "1000 K": 60.2}, "isochoric_heat_capacity_J_per_K_mol_atoms": {"50 K": 6.7, "100 K": 13.5, "200 K": 20.4, "298 K": 22.7, "600 K": 24.3, "1000 K": 24.7}, "isochoric_specific_heat_at_298_K_J_per_g_K": 0.415, "mean_on_site_force_constant_N_per_m": {"Cu": 60, "Zn": 105, "In": 164, "S": 151}, "rms_displacement_along_one_axis_at_298_K_Å": {"Cu": 0.123, "Zn": 0.106, "In": 0.099, "S": 0.093}, "rms_displacement_along_one_axis_at_0_K_Å": {"Cu": 0.053, "Zn": 0.048, "In": 0.04, "S": 0.05}, "rms_displacement_by_axis_at_298_K_Å": {"Cu": {"c": 0.12, "perpendicular to c": 0.125}, "Zn": {"c": 0.106, "perpendicular to c": 0.106}, "In": {"c": 0.097, "perpendicular to c": 0.099}, "S": {"c": 0.094, "perpendicular to c": 0.093}}}, "measured": ["Measured on CuZn2InS4 (sphalerite, cation-disordered, F-43m): Debye temperature 296 K (ceramic, calorimetric, heat capacity)."], "structure": {"cell": {"a": 5.454, "c": 10.958}, "sites": [["Cu", "2a", 0, 0, 0], ["Zn", "4d", 0, 0.5, 0.25], ["In", "2b", 0, 0, 0.5], ["S", "8i", 0.2362, 0.2362, 0.1286]], "relaxed_in": "r²SCAN", "starting_structure": "a calculated one from the Materials Project"}, "ground_state": {"method": "r²SCAN", "program": "dft", "energy_above_hull_meV_per_atom": 5, "magnetic_order": "none"}, "notes_on_the_results": {"notes": ["The zone's boundary is listed only where a wave doubles the cell. The softest mode there has 50% of its kinetic energy on In, 29% on Zn and 20% on S. In moves furthest."]}, "run_times": {"this_property": ["r²SCAN single point, 11 runs (8 atoms, 128 k-points): 7 to 14 s each on 4 vCPUs (AMD EPYC), summing to 2.3 min.", "r²SCAN single point, 24 runs (16 atoms, 64 k-points): 6 to 11 s each on 16 vCPUs (AMD EPYC), summing to 3.5 min.", "r²SCAN DFPT permittivity and Born charges with their ground state (8 atoms, 147 k-points, further k-points of its own for the field's response): 15 s on 16 vCPUs (AMD EPYC).", "phonopy, phonon spectrum and thermal properties from given force constants (8 atoms): 2 s on 4 vCPUs (Intel Xeon).", "phonopy, phonon density of states from given force constants (8 atoms): 2 s on 4 vCPUs (AMD EPYC).", "phonopy, phonon dispersion from given force constants (8 atoms): 2 s on 4 vCPUs (AMD EPYC).", "Together these used 70 vCPU-minutes."]}}